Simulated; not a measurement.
{"material": "HfO2 with Gd on 6.25% of the cation sites and F on 3.12% of the anion sites, stress-free", "series": ["Fluorite oxides with 2 Gd on cation sites and 2 F on anion sites, in a cell of 32 formula units, stress-free: the host changes", "HfO2 with 2 X on cation sites and 2 F on anion sites, in a cell of 32 formula units, stress-free: the element X changes", "HfO2 with n Gd on cation sites and n F on anion sites, in a cell of 32 formula units, stress-free: the number n changes"], "method": "Plane-wave PAW DFT in our DFT code, with static nuclei, in a neutral periodic cell of 32 formula units, Hf30Gd2O62F2. Structures were searched with the learned potential PET-MAD, which also proposed the steps, and relaxed on r²SCAN+rVV10's forces at the k-point (¼, ¼, ¼). Values in r²SCAN, PBEsol and LDA are each relaxed again in that functional, on its own lattice, and HSE06's are single points on the r²SCAN+rVV10 structures. Energies, gaps and charges are taken on four k-points that include Γ, after a search for lower electronic states, which also tries spin in the main method, and in the others if the gap is narrow. A gap is between the last filled and the first empty level there, a defect's included. The smooth cutoff is centred at 570 eV, or 510 eV in HSE06. The cell's edges are free and its angles held, but for the monoclinic phase's own. The polar phase's long axis is a, its polar and spacer layers alternate along b, and its polar axis is c. Space groups are those of the pure oxides. Each phase was tested for a plateau by relaxing its atoms further, towards 0.001 eV/Å, and then its cell if they moved, and any fall of over 0.5 meV per formula unit was kept. The cations are in one fixed quasi-random arrangement. The 4f shell of Gd is held in the core. Coordinations are Hoppe's effective ones, with their weighted bond lengths. PET-MAD tried each compensating vacancy or guest anion on each site in turn, separately in each stress-free phase. The search for the tetragonal phase leans against forms in which Hf and Zr lose their eighth bond, and of two searches for a sevenfold phase, one that keeps it whole is preferred to one that half collapses. Two cells' levels are lined up by the mean electrostatic potential at their O atoms. There is no vibrational, surface or interface energy.", "known_errors": ["The checks against measurements give mean differences, for r²SCAN+rVV10 unless another method is named. Our marks were set beforehand. A value's is in brackets, and changes between compositions or stresses have to be within 50% of their size, with 80% going the right way.", "The polar phase's lattice constants, against measured ones of HfO2 with Ce, Y or Zr and of ZrO2: 0.6% off on 16 values (mark 1%). This met our marks.", "The HSE06 gap, against a film of Hf0.5Zr0.5O2: 6% too high on 1 value (mark 10%). This met our marks.", "The tetragonal phase's energy over the monoclinic's at 0 K, against the heats of that change in hot HfO2 and ZrO2: 28% too high on 2 values (mark 30%); the change is 98% off. This missed our marks.", "Whether the dopants with which one lab found a high remanent polarisation (Y, La, Sr, Ba, Nd, Sm and Er) favour polar over monoclinic HfO2, at 6.25%, more than those with a low one (Al, Ga, In, Mg, Co and Ni): 42 of 42 pairs go the right way. This met our marks. The order within either group wasn't tested.", "Which way HfO2's phases move with more Y, Sr, Ba, Mg or Ce, against experiment: 5 of 6 go the right way. This met our marks. The wrong one is Mg's.", "Other dopants weren't checked, nor the effects of vacancies or strain.", "VASP's r²SCAN+rVV10 differs by 6% on 23 energies (of 36 meV per formula unit on average).", "In undoped crystals, on 33 energies (of 47 meV per formula unit on average), the differences from the RPA are 6% for r²SCAN+rVV10, 33% for r²SCAN, 13% for PBEsol, 35% for LDA and 50% for HSE06.", "A doped cell's stress-free phases are searched twice, the second time harder. So a lower form may remain.", "Another quasi-random arrangement of the dopants changed 84 energies between phases by 24% on average, and 28 meV per formula unit at most."], "doubts": ["Some of these results are doubtful; see the notes after them."], "energy_over_the_polar_phase_meV_per_formula_unit": {"monoclinic (P2₁/c)": {"r²SCAN+rVV10": -32.8, "r²SCAN": -50.2, "PBEsol": -50.2, "LDA": -38.3, "HSE06": -59.2, "methods_agree_on_the_sign": "yes"}, "antipolar orthorhombic (Pbca)": {"r²SCAN+rVV10": -16.2, "r²SCAN": -11.9, "PBEsol": -13.3, "LDA": -15.8, "HSE06": -9.0, "methods_agree_on_the_sign": "yes"}, "tetragonal (P4₂/nmc)": {"r²SCAN+rVV10": 68.0, "r²SCAN": 68.0, "PBEsol": 62.3, "LDA": 57.7, "HSE06": 64.4, "methods_agree_on_the_sign": "yes"}, "non-polar orthorhombic (Pbcn)": {"r²SCAN+rVV10": 75.4, "r²SCAN": 33.3, "PBEsol": 71.7, "HSE06": 11.6, "methods_agree_on_the_sign": "yes among these, but there is no value in LDA"}}, "lowest_of_these": {"r²SCAN+rVV10": "monoclinic", "r²SCAN": "monoclinic", "PBEsol": "monoclinic", "LDA": "monoclinic", "HSE06": "monoclinic"}, "r²SCAN+rVV10_over_the_polar_phase_in_two_other_quasi_random_arrangements_searched_once_meV_per_formula_unit": [{"monoclinic": -37.1, "antipolar": -21.3, "tetragonal": 72.5, "Pbcn": 69.2}, {"monoclinic": -37.1, "antipolar": -16.3, "tetragonal": 65.7, "Pbcn": 71.4}], "changes": {"from": "HfO2, stress-free", "the monoclinic (P2₁/c) phase's energy over the polar phase's, in meV per formula unit": {"r²SCAN+rVV10": 11.4, "r²SCAN": 11.5, "PBEsol": 10.6, "LDA": 11.3, "HSE06": 10.1, "methods_agree_on_the_sign": "yes"}, "the antipolar orthorhombic (Pbca) phase's energy over the polar phase's, in meV per formula unit": {"r²SCAN+rVV10": 3.6, "r²SCAN": 4.1, "PBEsol": 3.4, "LDA": 2.8, "HSE06": 4.4, "methods_agree_on_the_sign": "yes"}, "the tetragonal (P4₂/nmc) phase's energy over the polar phase's, in meV per formula unit": {"r²SCAN+rVV10": -13.3, "r²SCAN": -14.7, "PBEsol": -13.0, "LDA": -10.6, "HSE06": -12.8, "methods_agree_on_the_sign": "yes"}, "the non-polar orthorhombic (Pbcn) phase's energy over the polar phase's, in meV per formula unit": {"r²SCAN+rVV10": 9.5, "r²SCAN": 12.9, "PBEsol": 9.1, "HSE06": 15.7, "methods_agree_on_the_sign": "yes among these, but there is no value in LDA"}, "the polar phase's gap, in eV": {"r²SCAN+rVV10": -0.06, "r²SCAN": -0.05, "PBEsol": -0.05, "LDA": -0.06, "HSE06": -0.06, "methods_agree_on_the_sign": "yes"}, "the polar phase's last filled and first empty levels, in eV": {"HSE06": [-0.01, -0.07]}}, "phases": {"polar orthorhombic (Pca2₁)": {"search": "PET-MAD relaxed 171 starts, of which 171 kept this phase, and r²SCAN+rVV10 refined 18.", "r²SCAN+rVV10": {"a_b_c_A": [5.255, 5.046, 5.075], "volume_per_cation_site_A3": 33.64, "by_element": {"Gd": {"coordination": 6.9, "bond_A": 2.282, "bader_charge_e": 2.22}, "Hf": {"coordination": 6.7, "bond_A": 2.132, "bader_charge_e": 2.73}, "O": {"coordination": 3.4, "bond_A": 2.135, "bader_charge_e": -1.37}, "F": {"coordination": 2.9, "bond_A": 2.211, "bader_charge_e": -0.82}}, "mean_anion_shifts_from_fluorite_A": {"tetragonal_along_a": 0.351, "polar_along_c": 0.28, "antipolar_along_c": 0.28}, "rms_shift_from_the_pure_phase_A": 0.08}, "r²SCAN": {"a_b_c_A": [5.272, 5.059, 5.09]}, "PBEsol": {"a_b_c_A": [5.252, 5.045, 5.072]}, "LDA": {"a_b_c_A": [5.203, 5.005, 5.028]}, "gap_eV": {"r²SCAN+rVV10": 4.92, "r²SCAN": 4.93, "PBEsol": 4.33, "LDA": 4.31, "HSE06": 6.08}, "lowest_sites_found": [{"what": "F", "bonded_sites": ["Gd", "Hf", "Hf"], "nearest_dopant_A": 2.2}, {"what": "F", "bonded_sites": ["Gd", "Hf", "Hf"], "nearest_dopant_A": 2.0}]}, "monoclinic (P2₁/c)": {"search": "PET-MAD relaxed 171 starts, of which 171 kept this phase, and r²SCAN+rVV10 refined 18.", "r²SCAN+rVV10": {"a_b_c_A": [5.285, 5.127, 5.203], "angles_deg": [90.0, 90.0, 99.2], "volume_per_cation_site_A3": 34.8, "by_element": {"Gd": {"coordination": 6.8, "bond_A": 2.271, "bader_charge_e": 2.21}, "Hf": {"coordination": 6.7, "bond_A": 2.128, "bader_charge_e": 2.72}, "O": {"coordination": 3.4, "bond_A": 2.133, "bader_charge_e": -1.36}, "F": {"coordination": 2.8, "bond_A": 2.204, "bader_charge_e": -0.81}}}, "r²SCAN": {"a_b_c_A": [5.322, 5.151, 5.201], "angles_deg": [90.0, 90.0, 99.4]}, "PBEsol": {"a_b_c_A": [5.296, 5.133, 5.195], "angles_deg": [90.0, 90.0, 99.5]}, "LDA": {"a_b_c_A": [5.239, 5.085, 5.159], "angles_deg": [90.0, 90.0, 99.5]}, "gap_eV": {"r²SCAN+rVV10": 4.65, "r²SCAN": 4.66, "PBEsol": 4.05, "LDA": 4.01, "HSE06": 5.78}, "last_filled_and_first_empty_levels'_shifts_from_the_polar_phase_eV": {"HSE06": [0.0, -0.3]}, "lowest_sites_found": [{"what": "F", "bonded_sites": ["Gd", "Hf", "Hf"], "nearest_dopant_A": 2.1}, {"what": "F", "bonded_sites": ["Gd", "Hf", "Hf"], "nearest_dopant_A": 2.0}]}, "antipolar orthorhombic (Pbca)": {"search": "PET-MAD relaxed 171 starts, of which 171 kept this phase, and r²SCAN+rVV10 refined 17.", "r²SCAN+rVV10": {"a_b_c_A": [5.242, 5.016, 5.079], "volume_per_cation_site_A3": 33.38, "by_element": {"Gd": {"coordination": 7.0, "bond_A": 2.277, "bader_charge_e": 2.22}, "Hf": {"coordination": 6.8, "bond_A": 2.136, "bader_charge_e": 2.73}, "O": {"coordination": 3.4, "bond_A": 2.138, "bader_charge_e": -1.37}, "F": {"coordination": 3.0, "bond_A": 2.205, "bader_charge_e": -0.82}}}, "r²SCAN": {"a_b_c_A": [5.252, 5.031, 5.094]}, "PBEsol": {"a_b_c_A": [5.24, 5.015, 5.077]}, "LDA": {"a_b_c_A": [5.197, 4.973, 5.031]}, "gap_eV": {"r²SCAN+rVV10": 4.84, "r²SCAN": 4.83, "PBEsol": 4.25, "LDA": 4.24, "HSE06": 6.01}, "last_filled_and_first_empty_levels'_shifts_from_the_polar_phase_eV": {"HSE06": [-0.13, -0.2]}, "lowest_sites_found": [{"what": "F", "bonded_sites": ["Gd", "Hf", "Hf"], "nearest_dopant_A": 2.0}, {"what": "F", "bonded_sites": ["Gd", "Hf", "Hf"], "nearest_dopant_A": 2.0}]}, "tetragonal (P4₂/nmc)": {"search": "PET-MAD relaxed 203 starts, of which 177 kept this phase, and r²SCAN+rVV10 refined 18.", "r²SCAN+rVV10": {"a_b_c_A": [5.193, 5.082, 5.093], "volume_per_cation_site_A3": 33.6, "by_element": {"Gd": {"coordination": 7.6, "bond_A": 2.336, "bader_charge_e": 2.23}, "Hf": {"coordination": 6.5, "bond_A": 2.131, "bader_charge_e": 2.74}, "O": {"coordination": 3.3, "bond_A": 2.139, "bader_charge_e": -1.37}, "F": {"coordination": 2.7, "bond_A": 2.192, "bader_charge_e": -0.81}}, "rms_shift_from_the_pure_phase_A": 0.23, "share_of_Hf_and_Zr_with_eight_bonds_of_those_that_vacancies_allow": 0.7}, "r²SCAN": {"a_b_c_A": [5.221, 5.092, 5.109]}, "PBEsol": {"a_b_c_A": [5.186, 5.08, 5.092]}, "LDA": {"a_b_c_A": [5.125, 5.037, 5.047]}, "gap_eV": {"r²SCAN+rVV10": 5.0, "r²SCAN": 5.04, "PBEsol": 4.42, "LDA": 4.38, "HSE06": 6.18}, "last_filled_and_first_empty_levels'_shifts_from_the_polar_phase_eV": {"HSE06": [-0.08, 0.01]}, "lowest_sites_found": [{"what": "F", "bonded_sites": ["Gd", "Hf", "Hf", "Hf"], "nearest_dopant_A": 2.4}, {"what": "F", "bonded_sites": ["Hf", "Hf", "Hf", "Hf"], "nearest_dopant_A": 4.3}]}, "non-polar orthorhombic (Pbcn)": {"search": "PET-MAD relaxed 171 starts, of which 171 kept this phase, and r²SCAN+rVV10 refined 18.", "r²SCAN+rVV10": {"a_b_c_A": [5.687, 4.953, 5.212], "volume_per_cation_site_A3": 36.7, "by_element": {"Gd": {"coordination": 5.9, "bond_A": 2.261, "bader_charge_e": 2.25}, "Hf": {"coordination": 5.8, "bond_A": 2.081, "bader_charge_e": 2.74}, "O": {"coordination": 2.9, "bond_A": 2.084, "bader_charge_e": -1.37}, "F": {"coordination": 2.9, "bond_A": 2.2, "bader_charge_e": -0.82}}}, "r²SCAN": {"a_b_c_A": [5.738, 4.945, 5.24]}, "PBEsol": {"a_b_c_A": [5.703, 4.948, 5.214]}, "gap_eV": {"r²SCAN+rVV10": 5.35, "r²SCAN": 5.31, "PBEsol": 4.73, "HSE06": 6.5}, "last_filled_and_first_empty_levels'_shifts_from_the_polar_phase_eV": {"HSE06": [-0.27, 0.14]}, "lowest_sites_found": [{"what": "F", "bonded_sites": ["Gd", "Hf", "Hf"], "nearest_dopant_A": 2.0}, {"what": "F", "bonded_sites": ["Gd", "Hf", "Hf"], "nearest_dopant_A": 2.0}]}}, "r²SCAN+rVV10_structure_of_the_polar_phase": {"cell_A": [[10.511, 0.0, 0.0], [0.0, 10.092, 0.0], [0.0, 0.0, 10.149]], "fractional_positions": {"Gd": "0.0092 0.0066 0.9955; 0.2340 0.5149 0.2526", "Hf": "0.0158 0.0094 0.4996; 0.9821 0.2437 0.2512; 0.9822 0.2425 0.7500; 0.0154 0.5076 0.9984; 0.0164 0.5078 0.5052; 0.9758 0.7295 0.2533; 0.9838 0.7387 0.7486; 0.2446 0.0157 0.2563; 0.2337 0.0076 0.7470; 0.2635 0.2329 0.9902; 0.2661 0.2434 0.5045; 0.2343 0.5087 0.7515; 0.2660 0.7417 0.9980; 0.2660 0.7450 0.5025; 0.5181 0.0064 0.9994; 0.5183 0.0088 0.5025; 0.4945 0.2373 0.2521; 0.4851 0.2419 0.7520; 0.5153 0.5103 0.9973; 0.5145 0.5119 0.4988; 0.4843 0.7446 0.2498; 0.4841 0.7414 0.7500; 0.7375 0.0084 0.2495; 0.7337 0.0089 0.7492; 0.7648 0.2441 0.0010; 0.7674 0.2430 0.5007; 0.7293 0.5085 0.2493; 0.7321 0.5081 0.7475; 0.7666 0.7370 0.9957; 0.7656 0.7437 0.5007", "O": "0.1429 0.1420 0.1290; 0.1169 0.1462 0.3745; 0.1322 0.1442 0.6227; 0.1238 0.1526 0.8673; 0.0592 0.4067 0.1746; 0.1790 0.4088 0.4471; 0.0636 0.4133 0.6881; 0.1870 0.4113 0.9379; 0.1199 0.6617 0.1208; 0.1106 0.6499 0.3825; 0.1355 0.6442 0.6267; 0.1178 0.6405 0.8731; 0.1855 0.9147 0.4328; 0.0660 0.9092 0.6796; 0.1909 0.9053 0.9215; 0.3894 0.1086 0.1252; 0.3701 0.1123 0.3751; 0.3853 0.1072 0.6246; 0.3682 0.1013 0.8733; 0.4277 0.3478 0.4210; 0.3157 0.3376 0.6844; 0.4316 0.3390 0.9324; 0.3886 0.6137 0.1208; 0.3732 0.6186 0.3825; 0.3832 0.6049 0.6276; 0.3675 0.6053 0.8742; 0.3130 0.8448 0.1784; 0.4316 0.8502 0.4257; 0.3199 0.8413 0.6778; 0.4373 0.8382 0.9297; 0.6352 0.1440 0.1264; 0.6186 0.1448 0.3765; 0.6350 0.1460 0.6264; 0.6140 0.1434 0.8767; 0.5590 0.4107 0.1785; 0.6795 0.4095 0.4290; 0.5644 0.4098 0.6785; 0.6806 0.4092 0.9277; 0.6333 0.6444 0.1245; 0.6167 0.6473 0.3744; 0.6325 0.6452 0.6240; 0.6175 0.6444 0.8732; 0.5700 0.9106 0.1799; 0.6838 0.9109 0.4293; 0.5671 0.9099 0.6790; 0.6861 0.9100 0.9297; 0.8786 0.1133 0.1322; 0.8664 0.1056 0.3779; 0.8840 0.1061 0.6248; 0.8586 0.1137 0.8697; 0.8104 0.3418 0.1823; 0.9316 0.3418 0.4300; 0.8168 0.3423 0.6771; 0.9335 0.3376 0.9317; 0.8774 0.6011 0.1243; 0.8640 0.6051 0.3736; 0.8817 0.6067 0.6235; 0.8654 0.5958 0.8726; 0.8258 0.8448 0.1725; 0.9309 0.8417 0.4275; 0.8163 0.8410 0.6778; 0.9300 0.8228 0.9226", "F": "0.0669 0.9119 0.2029; 0.3179 0.3279 0.1760"}}, "notes_on_the_results": {"doubts": ["In LDA, the Pbcn phase relaxed to a structure nearer to the tetragonal phase. It ended 0.19 Å rms from the pure tetragonal phase, with 0 atoms over 0.7 Å from its sites, and 10% of the way to the antipolar phase."]}, "run_times": ["one phase's search with PET-MAD, and its r²SCAN+rVV10 relaxations in our DFT code, 20 runs (96 atoms): 785 to 3,676 s each on 8 vCPUs (AMD EPYC 9755, Intel Xeon).", "tighter r²SCAN+rVV10 relaxations of the phases in our DFT code, 15 runs (96 atoms): 61 to 105 s each on 8 vCPUs (AMD EPYC 9755).", "r²SCAN+rVV10 single points in our DFT code, with a search for lower electronic states and Bader charges (96 atoms): 2,289 s on 8 vCPUs (AMD EPYC 9755).", "the phases, bands and saddle relaxed again in r²SCAN, in our DFT code, with steps from PET-MAD (96 atoms): 3,518 s on 8 vCPUs (AMD EPYC 9755).", "tighter r²SCAN relaxations of the phases in our DFT code (96 atoms): 351 s on 8 vCPUs (AMD EPYC 9755).", "r²SCAN single points in our DFT code, with a search for lower electronic states (96 atoms): 1,269 s on 8 vCPUs (AMD EPYC 9755).", "the phases, bands and saddle relaxed again in PBEsol, in our DFT code, with steps from PET-MAD (96 atoms): 2,789 s on 8 vCPUs (AMD EPYC 9755).", "tighter PBEsol relaxations of the phases in our DFT code (96 atoms): 269 s on 8 vCPUs (AMD EPYC 9755).", "PBEsol single points in our DFT code, with a search for lower electronic states (96 atoms): 687 s on 8 vCPUs (AMD EPYC 9755).", "the phases, bands and saddle relaxed again in LDA, in our DFT code, with steps from PET-MAD (96 atoms): 4,380 s on 8 vCPUs (AMD EPYC 9755).", "tighter LDA relaxations of the phases in our DFT code (96 atoms): 287 s on 8 vCPUs (AMD EPYC 9755).", "LDA single points in our DFT code, with a search for lower electronic states (96 atoms): 574 s on 8 vCPUs (Intel Xeon 6975P-C).", "HSE06 single points in our DFT code, with a search for lower electronic states, 2 runs (96 atoms): 86 to 102 s each on one H100.", "r²SCAN+rVV10 single points in our DFT code, with a search for lower electronic states, 3 runs (96 atoms): 226 to 390 s each on 8 vCPUs (AMD EPYC 9755)."]}